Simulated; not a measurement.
{"formula": "Mg5Ag4Ge", "space_group": "P4/mmm", "property": "orbital make-up of the electronic states", "method": {"name": "r²SCAN, with Löwdin's projections of the states", "program": "our DFT code", "known_error": "In our tests on 61 crystals, our DFT code and VASP agreed within 0.05 eV on a centre and 1 point on a share nine times in ten, but another choice of orbitals often changes a share by 10 to 60% of itself, and typically moves a centre by 0.1 eV, or by 0.3 for an early metal's d and 0.7 for a metal's p."}, "notes": ["Our DFT code projects the states on free atoms' orbitals, made orthogonal by Löwdin's method, and our own script averages over energy, so counts and shares are approximate.", "A shell's centre is the mean energy of the middle 80% of its filled states, over all its element's atoms, and its marks are the means around their 10% and 90% points. Its count includes its share of the bonds, so a formally empty shell has one too.", "Energies are from the Fermi level, and states are counted down to −12 eV, or −17 for Ge 4s and Ge 4p. A shell may have gaps between its marks, so its centre is a mean and needn't be a level. Weight in a distant band can pull a mark far out, and the centre too.", "Densities of states are of both spins, and are converged to about 5%, except beside narrow peaks and in dips. Those at the Fermi level are averaged over about 0.1 eV, so beside a steep edge they take in its tail."], "caution": "Some of these results are doubtful; see the notes after them.", "structure": {"cell": {"a": 3.328, "c": 16.435}, "sites": [["Mg", "1a", 0, 0, 0], ["Mg", "2g", 0, 0, 0.1987], ["Mg", "2g", 0, 0, 0.3984], ["Ag", "2h", 0.5, 0.5, 0.0993], ["Ag", "2h", 0.5, 0.5, 0.2971], ["Ge", "1d", 0.5, 0.5, 0.5]], "relaxed_in": "r²SCAN", "starting_structure": "a calculated one from the Alexandria database"}, "values": {"filled_shells": {"Ag 4d": {"electrons_per_atom": 9.9, "centre_eV": -5.43, "lower_mark_eV": -6.1, "upper_mark_eV": -4.7}, "Ge 4s": {"electrons_per_atom": 1.8, "centre_eV": -8.3, "lower_mark_eV": -10.6, "upper_mark_eV": -2.8}, "Ge 4p": {"electrons_per_atom": 3.7, "centre_eV": -3.04, "lower_mark_eV": -6.4, "upper_mark_eV": -0.7}}, "states_at_the_fermi_level_per_eV_per_atom": 0.28, "mean_states_per_eV_per_atom_in_ranges_from_the_fermi_level": {"−1.5 to 0 eV": 0.3, "−0.3 to 0 eV": 0.28, "0 to 0.3 eV": 0.28, "0 to 1.5 eV": 0.27}, "shares_at_the_fermi_level_percent": {"Ge 4p": 15, "Ag 4d": 4, "Ge 4s": 2, "the rest": 79}, "states_at_the_fermi_level_per_eV_per_atom_of_its_element": {"Ag 4d": 0.025, "Ge 4s": 0.052, "Ge 4p": 0.42}}, "ground_state": {"method": "r²SCAN", "program": "our DFT code", "energy_above_hull_meV_per_atom": 63, "magnetic_order": "none"}, "notes_on_the_results": {"notes": ["Within 1.5 eV of the Fermi level the density of states, per eV and atom and averaged over about 0.1 eV, is highest (0.32) at −1.40 eV. Within 1.5 eV of the Fermi level it is lowest (0.25) at +0.60 eV.", "The rest of the states lies in shells that aren't named, such as most elements' outer s, or in no orbital, as between the atoms. At the Fermi level it is so large that the named shells are a poor description. Most metals' empty p shells aren't projected on, so their neighbours' counts and shares take in part of that weight."]}, "run_times": {"this_property": ["Our DFT code, r²SCAN single point with density of states (10 atoms, 363 k-points, 1,600-point k-mesh for the density of states): 21 s on 16 vCPUs (AMD EPYC)."]}}